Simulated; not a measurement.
{"material": "ZrOs on GaSb(110)", "family": "metallic compounds on III–V and II–VI semiconductors", "design": {"semiconductor": "GaSb", "face": "(110)", "contact": "ZrOs"}, "name": "ZrOs on GaSb(110)", "semiconductor": "GaSb", "semiconductor_face": "(110)", "contact": "ZrOs", "contact_structure": "relaxed from COD 1523503", "contact_space_group": "Pm-3m", "spin": "none, so any magnetic order is left out", "terminating_element": null, "segregated_element": null, "method": "Periodic cells of alternating semiconductor and contact, each with two interfaces and its own orientation of the contact, which takes the strain. The learned potential PET-MAD chose each cell's endings and arrangement. Our DFT code then relaxed all but the semiconductor's middle in r²SCAN (PAW, 480 eV). A barrier joins r²SCAN's Fermi level to the bulk's HSE06 band edges through the electrostatic potential in that middle, with spin–orbit coupling in the valence edge. It and the interface energy are means of the cell's two interfaces. The interface energy is against the bulk semiconductor and the strained contact, whose strain energy is the learned potential's, at the chemical potentials given, and against the pure element for any added atoms. A relaxation has settled once its forces are under 0.12 eV/Å and the next step promises under 0.03 eV, or once they are under 0.35 eV/Å and two steps have gained under 0.03 eV.", "check_against_measurements": {"summary": "This method failed its comparison with measurements on such contacts. Against 47 published barriers of cleanly laid contacts on III–V crystals, nearly all pure metals and two on an antimony-covered face, it was 0.30 eV off (root mean square), and 0.19 eV too low on average. The difference between two contacts on one crystal was 0.22 eV off, which is worse than the 0.17 eV of predicting none, though the difference between two semiconductors under one metal did beat that. These compounds, the ordered alloys and interface energies are unchecked. So these values are this method's, and aren't known to be a real contact's.", "properties": {}}, "notes": ["with one cell, the barrier is that of the arrangement found, and another search could give a different one", "every interface is clean and at 0 K; the search lets the outer 3 to 4 Å of each crystal mix, which for a reactive metal can take up most or all of the contact, as that may be only 11 Å thick", "the search is short and can miss the lowest arrangement, and the barriers have no image lowering or band bending", "the k-mesh is shifted to leave out the zone's centre, so states at a band's very edge aren't sampled; a negative barrier means that the Fermi level lies in the band, and its size is rough", "VASP supplied the band edges' small steps from the k-mesh to the true extrema, and the spin–orbit shift"], "caution": "Some of these results are doubtful; see the notes after them.", "electron_barrier_eV": 0.1, "hole_barrier_eV": 0.44, "hse06_band_gap_eV": 0.54, "interface_energy_J_per_m2": 0.29, "values_are": "means over the cells", "cells_without_a_result": 0, "barrier_standard_error_eV": 0.14, "barrier_standard_error_is": "from the 0.14 eV by which such a contact's cells usually scatter", "chemical_potentials_against_the_elements_eV": {"Ga": -0.23, "Sb": -0.23, "Zr": -0.63, "Os": -0.63}, "cells": [{"contact_face": "(100)", "contact_strains_percent": [-0.6, -6.3], "area_angstrom2": 79.8, "formula": "Ga40Os32Sb40Zr42", "electron_barrier_eV": 0.1, "hole_barrier_eV": 0.44, "interface_energy_J_per_m2": 0.29, "k_mesh": [4, 2, 1], "largest_force_eV_per_angstrom": 0.072, "relaxation_settled": true, "thickest_mixed_layer_angstrom": 0.6, "contact_atoms": 74, "contact_atoms_over_3.6_angstrom_from_the_semiconductors": 55, "structure_from_the_learned_potential": {"lattice_angstrom": [[0.0, 6.132, 0.0], [-13.008, 0.0, 0.0], [4.312, 0.055, 44.437]], "species": ["Os", "Os", "Os", "Os", "Os", "Os", "Os", "Os", "Zr", "Zr", "Zr", "Zr", "Zr", "Zr", "Zr", "Zr", "Ga", "Ga", "Ga", "Sb", "Sb", "Sb", "Sb", "Zr", "Sb", "Sb", "Sb", "Ga", "Ga", "Ga", "Ga", "Sb", "Sb", "Sb", "Ga", "Ga", "Sb", "Sb", "Sb", "Ga", "Ga", "Ga", "Sb", "Sb", "Sb", "Ga", "Ga", "Ga", "Sb", "Sb", "Sb", "Ga", "Ga", "Ga", "Sb", "Sb", "Sb", "Ga", "Ga", "Ga", "Sb", "Sb", "Sb", "Ga", "Ga", "Ga", "Sb", "Sb", "Sb", "Ga", "Ga", "Ga", "Ga", "Sb", "Sb", "Ga", "Ga", "Sb", "Ga", "Ga", "Sb", "Sb", "Sb", "Ga", "Ga", "Ga", "Ga", "Sb", "Sb", "Sb", "Zr", "Sb", "Sb", "Sb", "Ga", "Ga", "Ga", "Ga", "Zr", "Zr", "Zr", "Zr", "Zr", "Zr", "Zr", "Zr", "Os", "Os", "Os", "Os", "Os", "Os", "Os", "Os", "Zr", "Zr", "Zr", "Zr", "Zr", "Zr", "Zr", "Zr", "Os", "Os", "Os", "Os", "Os", "Os", "Os", "Os", "Zr", "Zr", "Zr", "Zr", "Zr", "Zr", "Zr", "Zr", "Os", "Os", "Os", "Os", "Os", "Os", "Os", "Os", "Zr", "Zr", "Zr", "Zr", "Zr", "Zr", "Zr", "Zr"], "cartesian_positions_angstrom": [[-8.654, 1.922, -16.131], [-11.904, 1.921, -16.117], [-8.653, 4.989, -16.125], [-5.402, 1.921, -16.118], [-2.149, 1.923, -16.113], [-5.403, 4.985, -16.102], [-11.903, 4.985, -16.1], [-2.149, 4.989, -16.067], [-0.509, 0.401, -14.416], [-3.795, 0.402, -14.418], [-10.275, 0.372, -14.391], [-7.037, 0.37, -14.389], [-0.513, 3.427, -14.363], [-3.792, 3.429, -14.364], [-10.257, 3.46, -14.368], [-7.056, 3.458, -14.371], [-12.051, 5.015, -12.481], [-5.269, 5.017, -12.482], [-8.658, 5.071, -12.353], [-2.153, 1.854, -12.197], [-11.77, 1.917, -12.17], [-5.542, 1.924, -12.174], [-8.651, 1.855, -12.147], [-2.161, 4.922, -11.926], [-4.328, 4.765, -9.786], [0.007, 4.767, -9.786], [-8.667, 4.425, -9.753], [-6.362, 2.997, -9.758], [-10.97, 2.997, -9.756], [-2.158, 3.086, -9.726], [-8.67, 6.074, -7.643], [-2.166, 1.56, -7.596], [-10.832, 1.498, -7.585], [-6.507, 1.498, -7.587], [-4.333, 0.04, -7.541], [0.002, 0.041, -7.54], [0.0, 4.599, -5.42], [-8.672, 4.599, -5.42], [-4.336, 4.599, -5.42], [-10.84, 3.066, -5.42], [-6.504, 3.066, -5.42], [-2.168, 3.066, -5.42], [-10.84, 1.533, -3.252], [-6.504, 1.533, -3.252], [-2.168, 1.533, -3.252], [-8.672, 0.0, -3.252], [-4.336, 0.0, -3.252], [0.0, 0.0, -3.252], [-8.672, 4.599, -1.084], [-4.336, 4.599, -1.084], [0.0, 4.599, -1.084], [-6.504, 3.066, -1.084], [-2.168, 3.066, -1.084], [-10.84, 3.066, -1.084], [-6.504, 1.533, 1.084], [-2.168, 1.533, 1.084], [-10.84, 1.533, 1.084], [-4.336, 0.0, 1.084], [0.0, 0.0, 1.084], [-8.672, 0.0, 1.084], [-4.336, 4.599, 3.252], [0.0, 4.599, 3.252], [-8.672, 4.599, 3.252], [-2.168, 3.066, 3.252], [-10.84, 3.066, 3.252], [-6.504, 3.066, 3.252], [-2.168, 1.533, 5.42], [-10.84, 1.533, 5.42], [-6.504, 1.533, 5.42], [0.0, 0.0, 5.42], [-8.672, 0.0, 5.42], [-4.336, 0.0, 5.42], [-10.843, 3.099, 7.559], [-8.666, 4.591, 7.584], [-0.012, 4.592, 7.585], [-6.487, 3.05, 7.596], [-2.19, 3.05, 7.597], [-4.339, 4.599, 7.608], [-8.688, 0.044, 9.698], [-13.005, 0.047, 9.7], [-10.846, 1.58, 9.74], [-6.496, 1.481, 9.757], [-2.187, 1.485, 9.761], [-4.34, 6.042, 9.846], [-10.839, 3.098, 11.882], [-6.625, 3.013, 11.894], [-2.055, 3.016, 11.9], [-8.663, 4.77, 11.94], [-0.013, 4.769, 11.939], [-4.341, 4.428, 12.008], [-10.845, 4.964, 14.075], [-7.305, 1.972, 14.304], [-1.366, 1.968, 14.304], [-10.841, 1.897, 14.35], [-4.341, 5.154, 14.6], [-0.965, 5.072, 14.618], [-7.711, 5.075, 14.619], [-4.336, 1.99, 14.841], [-9.2, 3.477, 16.498], [-12.484, 3.48, 16.499], [-2.705, 0.416, 16.542], [-5.974, 0.421, 16.544], [-5.973, 3.549, 16.546], [-2.703, 3.546, 16.547], [-12.494, 0.463, 16.559], [-9.194, 0.462, 16.56], [-10.843, 5.047, 18.196], [-4.34, 1.984, 18.243], [-10.843, 1.981, 18.252], [-7.6, 5.047, 18.268], [-1.077, 5.047, 18.268], [-4.339, 5.052, 18.283], [-1.079, 1.981, 18.281], [-7.599, 1.982, 18.281], [-5.963, 0.453, 19.939], [-2.711, 0.452, 19.938], [-12.46, 0.447, 19.936], [-9.222, 0.447, 19.936], [-5.965, 3.514, 19.938], [-2.709, 3.514, 19.937], [-12.458, 3.517, 19.927], [-9.224, 3.517, 19.927], [-7.595, 1.981, 21.617], [-4.339, 1.981, 21.616], [-1.083, 1.98, 21.616], [-10.843, 1.98, 21.618], [-7.595, 5.046, 21.613], [-4.339, 5.046, 21.618], [-1.082, 5.046, 21.613], [-10.843, 5.045, 21.618], [-5.965, 0.448, 23.292], [-2.709, 0.448, 23.291], [-12.467, 0.448, 23.293], [-9.216, 0.448, 23.293], [-5.965, 3.515, 23.292], [-2.709, 3.515, 23.292], [-12.466, 3.515, 23.294], [-9.216, 3.515, 23.294], [-7.594, 1.98, 24.97], [-4.339, 1.979, 24.96], [-1.084, 1.98, 24.969], [-10.843, 1.98, 24.97], [-7.594, 5.044, 24.972], [-4.339, 5.044, 24.967], [-1.085, 5.044, 24.972], [-10.844, 5.045, 24.972], [-5.966, 0.448, 26.646], [-2.711, 0.448, 26.646], [-12.466, 0.445, 26.649], [-9.219, 0.445, 26.649], [-5.966, 3.512, 26.65], [-2.712, 3.512, 26.65], [-12.466, 3.517, 26.658], [-9.22, 3.517, 26.659]]}, "structure_relaxed_in_r2scan": {"lattice_angstrom": [[0.0, 6.132, 0.0], [-13.008, 0.0, 0.0], [4.325, 0.077, 44.373]], "species": ["Os", "Os", "Os", "Os", "Os", "Os", "Os", "Os", "Zr", "Zr", "Zr", "Zr", "Zr", "Zr", "Zr", "Zr", "Ga", "Ga", "Ga", "Sb", "Sb", "Sb", "Sb", "Zr", "Sb", "Sb", "Sb", "Ga", "Ga", "Ga", "Ga", "Sb", "Sb", "Sb", "Ga", "Ga", "Sb", "Sb", "Sb", "Ga", "Ga", "Ga", "Sb", "Sb", "Sb", "Ga", "Ga", "Ga", "Sb", "Sb", "Sb", "Ga", "Ga", "Ga", "Sb", "Sb", "Sb", "Ga", "Ga", "Ga", "Sb", "Sb", "Sb", "Ga", "Ga", "Ga", "Sb", "Sb", "Sb", "Ga", "Ga", "Ga", "Ga", "Sb", "Sb", "Ga", "Ga", "Sb", "Ga", "Ga", "Sb", "Sb", "Sb", "Ga", "Ga", "Ga", "Ga", "Sb", "Sb", "Sb", "Zr", "Sb", "Sb", "Sb", "Ga", "Ga", "Ga", "Ga", "Zr", "Zr", "Zr", "Zr", "Zr", "Zr", "Zr", "Zr", "Os", "Os", "Os", "Os", "Os", "Os", "Os", "Os", "Zr", "Zr", "Zr", "Zr", "Zr", "Zr", "Zr", "Zr", "Os", "Os", "Os", "Os", "Os", "Os", "Os", "Os", "Zr", "Zr", "Zr", "Zr", "Zr", "Zr", "Zr", "Zr", "Os", "Os", "Os", "Os", "Os", "Os", "Os", "Os", "Zr", "Zr", "Zr", "Zr", "Zr", "Zr", "Zr", "Zr"], "cartesian_positions_angstrom": [[-8.664, 1.908, -16.082], [-11.909, 1.907, -16.08], [-8.664, 4.969, -16.058], [-5.418, 1.907, -16.08], [-2.16, 1.914, -16.056], [-5.415, 4.971, -16.039], [-11.913, 4.971, -16.039], [-2.16, 4.976, -16.011], [-0.506, 0.41, -14.388], [-3.813, 0.41, -14.387], [-10.282, 0.36, -14.384], [-7.046, 0.36, -14.383], [-0.513, 3.415, -14.344], [-3.807, 3.415, -14.345], [-10.271, 3.439, -14.36], [-7.056, 3.439, -14.36], [-12.07, 5.024, -12.421], [-5.259, 5.024, -12.421], [-8.664, 5.026, -12.354], [-2.16, 1.85, -12.181], [-11.8, 1.923, -12.177], [-5.529, 1.923, -12.176], [-8.663, 1.815, -12.12], [-2.161, 4.932, -11.99], [-4.353, 4.751, -9.792], [0.026, 4.75, -9.792], [-8.668, 4.444, -9.771], [-6.381, 3.002, -9.727], [-10.955, 3.001, -9.727], [-2.164, 3.102, -9.719], [-8.67, 6.067, -7.651], [-2.166, 1.564, -7.595], [-10.827, 1.49, -7.571], [-6.513, 1.49, -7.571], [-4.332, 0.034, -7.557], [-0.0, 0.034, -7.557], [0.0, 4.599, -5.42], [-8.672, 4.599, -5.42], [-4.336, 4.599, -5.42], [-10.84, 3.066, -5.42], [-6.504, 3.066, -5.42], [-2.168, 3.066, -5.42], [-10.84, 1.533, -3.252], [-6.504, 1.533, -3.252], [-2.168, 1.533, -3.252], [-8.672, 0.0, -3.252], [-4.336, 0.0, -3.252], [0.0, 0.0, -3.252], [-8.672, 4.599, -1.084], [-4.336, 4.599, -1.084], [0.0, 4.599, -1.084], [-6.504, 3.066, -1.084], [-2.168, 3.066, -1.084], [-10.84, 3.066, -1.084], [-6.504, 1.533, 1.084], [-2.168, 1.533, 1.084], [-10.84, 1.533, 1.084], [-4.336, 0.0, 1.084], [0.0, 0.0, 1.084], [-8.672, 0.0, 1.084], [-4.336, 4.599, 3.252], [0.0, 4.599, 3.252], [-8.672, 4.599, 3.252], [-2.168, 3.066, 3.252], [-10.84, 3.066, 3.252], [-6.504, 3.066, 3.252], [-2.168, 1.533, 5.42], [-10.84, 1.533, 5.42], [-6.504, 1.533, 5.42], [0.0, 0.0, 5.42], [-8.672, 0.0, 5.42], [-4.336, 0.0, 5.42], [-10.841, 3.1, 7.562], [-8.665, 4.598, 7.593], [-0.009, 4.598, 7.592], [-6.486, 3.052, 7.607], [-2.187, 3.052, 7.606], [-4.337, 4.604, 7.609], [-8.685, 0.04, 9.73], [-12.998, 0.04, 9.73], [-10.842, 1.584, 9.744], [-6.486, 1.476, 9.76], [-2.19, 1.476, 9.759], [-4.338, 6.026, 9.863], [-10.842, 3.109, 11.886], [-6.616, 3.002, 11.906], [-2.061, 3.002, 11.906], [-8.65, 4.745, 11.959], [-0.026, 4.744, 11.959], [-4.338, 4.437, 12.025], [-10.843, 4.999, 14.185], [-7.333, 1.981, 14.345], [-1.344, 1.981, 14.345], [-10.843, 1.926, 14.365], [-4.341, 5.152, 14.585], [-0.938, 5.088, 14.57], [-7.739, 5.088, 14.57], [-4.339, 1.969, 14.82], [-9.19, 3.481, 16.498], [-12.497, 3.48, 16.497], [-2.695, 0.418, 16.557], [-5.983, 0.418, 16.557], [-5.974, 3.556, 16.538], [-2.705, 3.556, 16.537], [-12.498, 0.485, 16.542], [-9.188, 0.485, 16.542], [-10.843, 5.051, 18.167], [-4.339, 1.986, 18.211], [-10.843, 1.989, 18.212], [-7.592, 5.049, 18.225], [-1.086, 5.049, 18.225], [-4.339, 5.051, 18.241], [-1.073, 1.986, 18.248], [-7.605, 1.986, 18.248], [-5.966, 0.453, 19.915], [-2.712, 0.453, 19.915], [-12.462, 0.449, 19.905], [-9.223, 0.449, 19.905], [-5.966, 3.516, 19.912], [-2.711, 3.516, 19.912], [-12.46, 3.519, 19.896], [-9.225, 3.519, 19.897], [-7.597, 1.985, 21.585], [-4.339, 1.986, 21.585], [-1.081, 1.985, 21.585], [-10.843, 1.985, 21.582], [-7.597, 5.049, 21.585], [-4.339, 5.05, 21.59], [-1.08, 5.049, 21.585], [-10.843, 5.049, 21.584], [-5.969, 0.451, 23.269], [-2.708, 0.451, 23.269], [-12.467, 0.452, 23.27], [-9.218, 0.452, 23.27], [-5.969, 3.517, 23.269], [-2.709, 3.517, 23.269], [-12.467, 3.516, 23.27], [-9.218, 3.516, 23.27], [-7.597, 1.985, 24.956], [-4.339, 1.984, 24.947], [-1.081, 1.985, 24.956], [-10.843, 1.985, 24.961], [-7.597, 5.049, 24.954], [-4.339, 5.049, 24.945], [-1.081, 5.049, 24.954], [-10.843, 5.05, 24.96], [-5.965, 0.448, 26.622], [-2.713, 0.448, 26.622], [-12.467, 0.449, 26.634], [-9.219, 0.449, 26.634], [-5.966, 3.516, 26.627], [-2.712, 3.516, 26.627], [-12.466, 3.519, 26.642], [-9.22, 3.519, 26.643]]}}], "notes_on_the_results": {"notes": ["the chemical potentials given are in the middle of the range that the two crystals allow; the search could add or remove atoms at those, as if from a reservoir, and the interface energy includes what that gained; had the two crystals been their only source, with pure elements left over, the same cells would give about 0.9 J/m², or less if those elements reacted in turn", "at electron barriers under 0.20 eV the Fermi level is inside r²SCAN's own conduction band, whose electrons may hold the barrier up", "the calculated gap is 0.2 to 0.4 eV narrower than the measured one"]}, "run_times": ["structure search with the learned potential PET-MAD, 3 runs (93 to 154 atoms): 358 to 841 s each on 16 vCPUs (AMD EPYC).", "r²SCAN relaxation in our DFT code (154 atoms): 396 s on 16 vCPUs (AMD EPYC).", "r²SCAN single point in our DFT code (154 atoms): 245 s on 60 vCPUs (AMD EPYC)."]}